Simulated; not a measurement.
{"formula": "Ru2HfSn", "space_group": "Fm-3m", "property": "relaxed structure and ground state", "method": {"name": "vdW-DF3-opt2", "program": "VASP 6.6.1", "in_general": "The crystal is relaxed with density functional theory in VASP, a plane-wave PAW code, using vdW-DF3-opt2, a nonlocal van der Waals functional, with spin. DFT starts from a learned potential's guess (PET-MAD or PET-OMat) where that lies near the starting structure, and from the starting structure too where the guess goes far. A few collinear magnetic orders are tried wherever a moment survives, and the relaxation keeps the starting symmetry unless such an order lowers it. All this is at 0 K, for perfectly ordered crystals, without zero-point energy, spin–orbit coupling or a Hubbard U. VASP gives the energies, forces and stresses, and our own optimiser moves the atoms and the cell, with the stress corrected for the finite cutoff."}, "structure": {"cell": {"a": 6.401}, "sites": [["Ru", "8c", 0.25, 0.25, 0.25], ["Hf", "4a", 0, 0, 0], ["Sn", "4b", 0.5, 0.5, 0.5]], "relaxed_in": "vdW-DF3-opt2", "starting_structure": "a calculated one from the Materials Project", "before_relaxation": {"space_group": "Fm-3m", "cell": {"a": 6.402}, "sites": [["Ru", "8c", 0.25, 0.25, 0.25], ["Hf", "4a", 0, 0, 0], ["Sn", "4b", 0.5, 0.5, 0.5]]}}, "values": {"volume_Å3_per_atom": 16.39, "density_g_per_cm3": 12.65, "formation_energy_eV_per_atom": -0.607, "band_gap_eV": 0.0, "magnetic_order": "none"}, "notes_on_the_results": {"notes": ["Relaxed Ru₂HfSn: space group Fm-3m, 4 atoms in the primitive cell, 16.39 Å³ per atom, 12.65 g/cm³", "Neighbours: Ru has 4 Hf at 2.77 Å, 4 Sn at 2.77 Å and 6 Ru at 3.20 Å. Hf has 8 Ru at 2.77 Å and 6 Sn at 3.20 Å. Sn has 8 Ru at 2.77 Å and 6 Hf at 3.20 Å.", "Formation energy: −0.607 eV per atom, from hcp Ru (space group P6_3/mmc), hcp Hf (space group P6_3/mmc) and white Sn (space group I4_1/amd; vdW-DF3-opt2 puts this form 13 meV per atom lower than grey Sn).", "Magnetism: no moments. No lower state came from starting with parallel spins.", "Band gap (vdW-DF3-opt2): none, as the valence and conduction bands overlap, by at least 0.26 eV. The density of states at the Fermi level, averaged over about 0.1 eV, is 0.06 per eV per atom."]}, "run_times": {"this_calculation": ["The learned potential PET-MAD, first guess at the structure, which DFT may not use (4 atoms): 13 s on 4 vCPUs (AMD EPYC).", "VASP, vdW-DF3-opt2 single point, 3 runs (4 atoms, light settings): from 18 s (4×4×4 k-mesh, spin-polarised) to 36 s (7×7×7 k-mesh, spin-polarised) on 16 vCPUs, summing to 78 s.", "The learned potential PET-OMat, finite-difference Hessian to precondition DFT's relaxation, 2 runs (4 atoms): 10 to 11 s each on 4 vCPUs (AMD EPYC).", "VASP, vdW-DF3-opt2 relaxation, 2 runs (4 atoms, 3 steps): 70 s (7×7×7 k-mesh) and 2.1 min (12×12×12 k-mesh) on 16 vCPUs (AMD EPYC).", "VASP, vdW-DF3-opt2 single point with band energies (4 atoms, 9×9×9 k-mesh, bands at 259 k-points): 92 s on 16 vCPUs (AMD EPYC).", "Together these used 1.7 vCPU-hours."]}}